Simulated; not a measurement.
{"formula": "Sr2CrHfO6", "space_group": "I4/m", "property": "magnetic ground state among collinear orders", "method": {"name": "r²SCAN+U (U = 1 eV on Cr)", "program": "dft", "known_error": "On oxides and halides with a U in our tests, it told rightly whether a magnet has a net moment or is an antiferromagnet in 158 of 184, missed measured ordered moments by 0.3 μB on average, and gave an order to 10 of 11 that really have none. Its competing phases and elements may have used any of our builds. Put on one zero, their energies agreed within 0.13 meV per atom in nine of ten, but about one magnetic run in fifty ended in another state."}, "notes": ["The moments are spins alone, and a site's is that within a sphere whose radius is about 0.4 of its atom's shortest bond.", "The values with spin–orbit coupling rest on a further run, with no atom moved and the spins started along c. All the others leave it out.", "With a U, an order of the d orbitals can distort a crystal far more than it really does."], "caution": "Some of these results are doubtful; see the notes after them.", "values": {"magnetic_order": "antiferromagnetic", "kind_of_order_is_decided_in_this_method": true, "net_moment_μB_per_formula_unit": 0.0, "site_moments_μB": {"Cr": [1.66, -1.66]}, "with_spin_orbit": {"sizes_of_spin_moments_μB": {"Cr": 1.66}}, "without_it_on_the_same_k_points": {"sizes_of_spin_moments_μB": {"Cr": 1.66}}, "list_of_orders_from_another_structure_or_filling": [{"order": "the ground state's order (spins opposed in half of the Cr–Cr pairs at 5.59 Å and all at 5.62 Å)", "energy_meV_per_magnetic_atom": -2.8}, {"order": "spins opposed in half of the Cr–Cr pairs at 5.59 Å and 3/4 at 5.62 Å", "energy_meV_per_magnetic_atom": -1.7}, {"order": "spins opposed in 1/4 of the Cr–Cr pairs at 5.59 Å and half at 5.62 Å", "energy_meV_per_magnetic_atom": -1.7}, {"order": "spins opposed in half of the Cr–Cr pairs at 5.59 Å and half at 5.62 Å", "energy_meV_per_magnetic_atom": -0.7}, {"order": "parallel spins", "energy_meV_per_magnetic_atom": 0}, {"order": "spins opposed in all of the Cr–Cr pairs at 5.59 Å and none at 5.62 Å", "energy_meV_per_magnetic_atom": 12.9}]}, "structure": {"cell": {"a": 5.54, "c": 8.068}, "sites": [["Sr", "4d", 0, 0.5, 0.25], ["Cr", "2a", 0, 0, 0], ["Hf", "2b", 0, 0, 0.5], ["O", "4e", 0, 0, 0.245], ["O", "8h", 0.2045, 0.2735, 0]], "relaxed_in": "r²SCAN+U (U = 1 eV on Cr)", "starting_structure": "a calculated one from the Materials Project"}, "ground_state": {"method": "r²SCAN+U", "program": "dft", "energy_above_hull_meV_per_atom": 27}, "notes_on_the_results": {"notes": ["By their coarse meshes of k-points, the list's energies can be several meV off.", "The runs in the list of orders had another structure, spin state or filling of the orbitals than the ground state, so their energies don't measure the coupling of its spins.", "The crystal's relaxation began in space group Fm-3m with 10 atoms in the primitive cell, and didn't keep that symmetry.", "Spins are parallel out to 5.54 Å, and opposed in all of the Cr–Cr pairs at 5.62 Å and in none at 7.84 Å. The spins form alternating (001) layers, 4.0 Å apart. In the usual cubic axes of the undistorted crystal, they are (100) layers.", "This is the lowest state found from 15 collinear starts. The list's distances and energies, per Cr, are from rougher runs with fewer k-points, on the structure to which parallel spins first relaxed. With the two compared states relaxed and with the full k-points, this state lies 14.7 meV per Cr below parallel spins. The list leaves out further states, from +4.8 up.", "This order ends lower than in the list, after a relaxation that strains the crystal by up to 1.5% and shifts atoms by up to 0.20 Å.", "Parallel spins gain 21 meV per Cr by a distortion that changes the crystal's symmetry, to which an opposed order led, and the comparison allows for that.", "The electrons with a U may settle in several states, and this is the lowest that a search found in this cell. The orbitals with a U have less symmetry than the starting structure, and the atoms were free to follow. A run that starts from free atoms' orbitals, with high parallel spins, ends instead in a metal. That lies 8 meV per atom above the lowest state that a search of the orbitals finds, with both on a starting guess that a learned potential had relaxed and DFT hadn't.", "In our tests on oxides of tetravalent or pentavalent Cr, so narrow a gap in r²SCAN with a U was typically a quarter of HSE06's. So it may be several times too narrow, though the only one that we could set against measurement was too wide."]}}